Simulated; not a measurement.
{"property": "capture of carriers at a defect's level", "host": "Hf₀.₅Zr₀.₅O₂ in hafnia's polar orthorhombic form, with Hf and Zr in alternate (001) planes", "formula": "HfZrO4", "space_group": "Pc", "defect": "F on a site of O next to a vacancy of O", "symbol": "F_O–v_O", "level": "(+1/0)", "lies_on": "site 2 of O's 4 kinds (2 Hf and 1 Zr at a mean 2.11 Å in the crystal) and site 4 of O's 4 kinds (2 Hf and 2 Zr at a mean 2.19 Å in the crystal)", "series": ["Capture at the levels of F_O–v_O in Hf₀.₅Zr₀.₅O₂ in hafnia's polar orthorhombic form, with Hf and Zr in alternate (001) planes", "Capture at the (+1/0) level of F_O in Hf₀.₅Zr₀.₅O₂ in hafnia's polar orthorhombic form, with Hf and Zr in alternate (001) planes, alone and with a neighbouring defect", "Capture at the (+1/0) level of v_O in Hf₀.₅Zr₀.₅O₂ in hafnia's polar orthorhombic form, with Hf and Zr in alternate (001) planes, alone and with a neighbouring defect"], "method": "Every value is calculated by DFT, and not measured, in our plane-wave PAW DFT code. Each is under its method's name: the screened hybrid HSE06; DD-r²SCAN, which is r²SCAN with a share of 1/ε∞ = 0.205 of unscreened exact exchange; the middle-range hybrid HISS; or plain r²SCAN, whose gap is too narrow. The cell has 144 sites, on r²SCAN's lattice, with one mean-value k-point and smooth cutoffs centred on 510 eV (HSE06 and HISS) and 570 eV (DD-r²SCAN and r²SCAN). Each charge's start came from a search of many sites, shapes and spins in r²SCAN and HSE06, on an earlier build. HSE06 relaxed those starts. To find two states that a downhill path joins, one charge's structure is then given the other charge and relaxed. Each method relaxed both states at those spins, and followed each along the line through the minima, with closed shells kept unpolarised. Lower electronic states were searched for at both minima's structures, and not at the other points. The points take a looser SCF tolerance than the default, which moved a test's energy by under 0.2 meV. Where the carrier leaves its orbital on the defect, the difference of the two curves is extended as a straight line. Levels have Kumagai and Oba's correction (Phys. Rev. B 89, 195205), and count from that method's own band edges. The ions beyond the cell are added, as a second vibration that a point charge displaces, to the relaxation energies, Huang–Rhys factors, light, barriers and cross-sections. Cross-sections follow Alkauskas, Yan and Van de Walle (Phys. Rev. B 90, 075202), on each method's anharmonic curves. All take HSE06's electron–phonon coupling with the bands within 26 meV of the edge, uncorrected for the cell's charge, and a point charge's Sommerfeld factor at HSE06's harmonic mean mass. That analysis is by our own code. There is no spin–orbit coupling, dispersion term, vibrational entropy or narrowing of the gap by vibrations.", "lab_check": {"result": "This kind missed most of the marks that were set before it was compared with measurements. Only its levels passed. The figures are HSE06's, mostly for Si, Ge and GaN, and no gate oxide or silicon nitride was checked.", "levels": "Passed in HSE06 and DD-r²SCAN, and missed in the other two. 55 of 57 were found, and missed by 0.13 eV on average (10% of the gap), and by up to 0.67. DD-r²SCAN's missed by 0.13, HISS's by 0.18 and r²SCAN's by 0.28. Differences within a host missed by 0.14 eV, which is 90% of their mean size, though those over 0.2 eV had the right sign in 93% of pairs. The only three in oxides (Ga₂O₃ and ZnO) were all about 0.4 eV too shallow (34 to 71% of their depth). HSE06's gaps of GaN and AlN are 8% too narrow, and the other hybrids' 5 to 16% too wide. Oxides' gaps may be further off.", "relaxation_energies": "Missed. 20 were too large by 0.17 eV on average (53% of the measured mean), as an offset and not a factor, and the other hybrids' were larger still. In GaN about 0.07 eV of that comes from how the measured ones are defined. Changes within a host were good to 28%, and those over 0.1 eV had the right sign in 96% of pairs. Ten phonon energies were 37% too low, largely as they leave out the ions beyond the cell.", "light": "Missed. All 16 energies were too low, by 0.45 eV on average (17%; DD-r²SCAN's missed by 12% and HISS's by 11%) and by up to 1.3 in ZnO, though changes over 0.2 eV within a host all had the right sign. Ten widths in GaN were within 11% on average, but their order was unreliable.", "cross_sections": "Missed badly. 30 of 44 got a value. The 16 that release under three times their relaxation energy were off by a median factor of 10, and by up to 10⁵. The other 14 were off by a median factor of about 6,000, and by up to 10¹⁰ or more, nearly all too low, as were all 7 at attractive centres.", "barriers": "Missed. The cross-sections' own had a value for only 11, which missed by 0.02 eV on average, or as much as their size. Of the 16 classical barriers on the curves, 8 were under 0.1 eV, and the rest were 0.12 to 2.3 eV. So a high barrier or a small cross-section here doesn't show that the real capture is slow."}, "known_error": "A random sample, of 69 levels of 25 defects, was repeated in HSE06 in a cell about twice as large, at one k-point. In gaps over 2 eV the levels moved by 0.3% of the gap on average, the relaxation energies by 1.5% of their mean and the barriers by 5% of theirs. In narrower gaps those were 1.3%, 7% and 27%, the last mostly in a few cases. Cross-sections typically moved under twofold, but at worst by over 10⁵ (in Ge). By the later, fuller set of those repeats, about one in nine distances between the minima, and one in seven Huang–Rhys factors, moved by 10% or more. Searching 26 crossings in all coordinates changed their barriers by about 20% of their mean, and lowered 5 by over 0.1 eV. In a small cell, VASP's HSE06 repeated 172 sums of the two relaxation energies to 0.3% of their mean in the wider gaps, and to 0.5% in the narrower. In one more it ended in another electronic state, and was 55% higher. A barrier that rests on an extended curve is rough. Searching 61 defects again, with three times the random moves, found a lower state at 7 of their 183 stable charges (4%).", "definitions": "Q is the mass-weighted distance along the straight line from the higher charge's minimum (x = 0) to the lower's (x = 1). A charge's relaxation energy is its energy at the other's structure above its own minimum. Its phonon energy is from the cell's curvature along Q about that minimum, and its Huang–Rhys factor counts the phonons in its relaxation. A barrier on the curves is the least classical energy at which the two states meet, with the carrier at its band's edge. Tunnelling or a crossing off the line can make a real activation energy far lower, and a repulsive centre's field adds to it. Marcus's is (released − λ)²/4λ, for the mean relaxation energy λ, where the two are within twofold. A capture is inverted if it releases more than the final charge's relaxation energy. Light's energies are vertical ones, between the level and that band's edge. They're given where they lie in the gap and both charges keep the carrier on the defect, and don't show that it glows. A width is at half height, for a Gaussian. It takes one vibration along the line for all those in the cell, and so is narrower than they would give wherever soft and stiff ones both take part. A cross-section is for direct capture by many phonons alone, into one final structure, and is the coefficient over √(3kT/m), with the density-of-states mass. It leaves out capture through excited or hydrogen-like states, other vibrations, Auger capture and light, so a real one can be far larger. The carrier is taken to be in its band, though many oxides trap holes by themselves. A host's atom between the sites, with an empty site beside it, has sometimes just swung aside by about 1 Å, with its bonds whole. A small v is a vacancy.", "notes_with_values_in_HSE06_unless_they_name_another_method": ["In this host HSE06 traps a hole with no defect, about 0.35 eV from its band's edge. So a defect binds one only by as much as its level is deeper than that."], "band_gap_eV": {"HSE06": 5.62, "DD-r²SCAN": 6.33, "HISS": 6.49, "r²SCAN": 4.47}, "level_above_valence_band_eV": {"HSE06": 4.94, "DD-r²SCAN": 5.33, "HISS": 5.67, "r²SCAN": 4.08}, "distance_between_the_minima_u½Å": {"HSE06": 2.15, "DD-r²SCAN": 2.2, "HISS": 2.2, "r²SCAN": 2.08}, "longest_move_of_an_atom_Å": {"HSE06": 0.15, "DD-r²SCAN": 0.15, "HISS": 0.15, "r²SCAN": 0.15}, "part_of_each_relaxation_energy_from_ions_beyond_the_cell_eV": 0.29, "states": [{"charge": 1, "net_spin_μB": 0, "structure_in_HSE06": "One F lies on a 3-fold site of O, with 2 Hf at 2.16 to 2.30 Å, 1 Zr at 2.30 Å and 5 O at 2.49 to 2.71 Å. A 4-fold site of O is empty, 3.34 Å from the F.", "relaxation_energy_eV": {"HSE06": 0.78, "DD-r²SCAN": 0.81, "HISS": 0.84, "r²SCAN": 0.7}, "phonon_energy_meV": {"HSE06": 30, "DD-r²SCAN": 30, "HISS": 31, "r²SCAN": 28}, "Huang_Rhys_factor": {"HSE06": 20.0, "DD-r²SCAN": 21.0, "HISS": 22.0, "r²SCAN": 18.0}}, {"charge": 0, "net_spin_μB": 1, "structure_in_HSE06": "One F lies on a 3-fold site of O, with 2 Hf at 2.19 to 2.28 Å, 1 Zr at 2.31 Å and 7 O at 2.50 to 2.82 Å. A 4-fold site of O is empty, 3.32 Å from the F.", "relaxation_is_a_rough_one_from_an_extended_curve_in": "r²SCAN", "relaxation_energy_eV": {"HSE06": 0.67, "DD-r²SCAN": 0.71, "HISS": 0.74, "r²SCAN": 0.58}, "phonon_energy_meV": {"HSE06": 28, "DD-r²SCAN": 28, "HISS": 29, "r²SCAN": 26}, "Huang_Rhys_factor": {"HSE06": 17.0, "DD-r²SCAN": 19.0, "HISS": 19.0, "r²SCAN": 15.0}}], "electron_capture": {"reaction": "F_O–v_O(+1) + e⁻ → F_O–v_O(0)", "centre": "attractive", "energy_released_eV": {"HSE06": 0.68, "DD-r²SCAN": 1.0, "HISS": 0.82, "r²SCAN": 0.39}, "barrier_rests_on_an_extended_curve_in": "DD-r²SCAN, HISS and r²SCAN", "barrier_on_the_curves_eV": {"HSE06": 0.0, "DD-r²SCAN": 0.04, "HISS": 0.0, "r²SCAN": 0.02}, "Marcus's_barrier_eV": {"HSE06": 0.0, "DD-r²SCAN": 0.02, "HISS": 0.0, "r²SCAN": 0.02}, "emitted_light_eV": {"DD-r²SCAN": 0.29, "HISS": 0.08}, "absorbed_light_that_frees_the_carrier_eV": {"HSE06": 1.45, "DD-r²SCAN": 1.81, "HISS": 1.66, "r²SCAN": 1.1}, "doubts_on_the_cross_section": "A value over 2.4e-14 cm² passes what s-wave scattering allows at 300 K, so it only shows that the capture is very fast.", "direct_multiphonon_cross_section_at_300_K_cm²": {"HSE06": 2.9e-14, "DD-r²SCAN": 1.3e-14, "HISS": 2.8e-14, "r²SCAN": 1.5e-14}, "its_range_among_the_hybrids_in_decades": 0.3, "in_HSE06": {"coupling_eV_per_u½Å": 0.014, "coupling_taken_at": "F_O–v_O(0)", "Sommerfeld_factor_at_300_K": 9.2, "coefficient_at_300_K_cm³_per_s": 2.5e-07, "cross_section_cm²": {"150 K": 6.2e-14, "450 K": 1.7e-14}, "its_activation_energy_near_300_K_eV": -0.03}}, "hole_capture": {"reaction": "F_O–v_O(0) + h⁺ → F_O–v_O(+1)", "centre": "neutral", "energy_released_eV": {"HSE06": 4.94, "DD-r²SCAN": 5.33, "HISS": 5.67, "r²SCAN": 4.08}, "barrier_on_the_curves_eV": {"HSE06": "over 2.5", "DD-r²SCAN": "over 2.5", "HISS": "over 2.5", "r²SCAN": "over 2.5"}, "Marcus's_barrier_eV": {"HSE06": "over 2.5", "DD-r²SCAN": "over 2.5", "HISS": "over 2.5", "r²SCAN": "over 2.5"}, "emitted_light_eV": {"HSE06": 4.17, "DD-r²SCAN": 4.52, "HISS": 4.83, "r²SCAN": 3.37}, "its_width_at_0_K_eV": {"HSE06": 0.47, "DD-r²SCAN": 0.47, "HISS": 0.48, "r²SCAN": 0.45}, "absorbed_light_that_frees_the_carrier_eV": {"HSE06": 5.61, "DD-r²SCAN": 6.04, "HISS": 6.42}, "doubts_on_the_cross_section": "In HSE06 the capture releases over three times its relaxation energy, where one vibration gives far too little, and other routes usually take over.", "direct_multiphonon_cross_section_at_300_K_cm²": {"HSE06": "under 1e-24", "DD-r²SCAN": "under 1e-24", "HISS": "under 1e-24", "r²SCAN": "under 1e-24"}, "in_HSE06": {"coupling_eV_per_u½Å": 0.011, "coupling_taken_at": "F_O–v_O(+1)", "Sommerfeld_factor_at_300_K": 1.0}}, "agreement_between_methods": {"the_level_lies": {"in the gap's upper half": "HSE06, DD-r²SCAN, HISS and r²SCAN"}, "the_lower_barrier_on_the_curves_is": {"the electron's": "HSE06, DD-r²SCAN, HISS and r²SCAN"}, "the_electron's_capture_is": {"inverted": "HSE06, DD-r²SCAN and HISS", "not inverted": "r²SCAN"}, "the_hole's_capture_is": {"inverted": "HSE06, DD-r²SCAN, HISS and r²SCAN"}, "range_of_λ_among_the_hybrids_as_percent_of_its_mean": 9}, "atoms_in_HSE06": {"orbital_that_takes_the_carrier": "By Löwdin's projections at x = 0.5 and one k-point, which can make like atoms differ, it has 25% on Zr1 (mostly d), 20% on Hf1 (mostly d), 15% on Hf2 (mostly d) and 13% on Zr3 (mostly d), and 6% on the half of the atoms that is furthest from the defect.", "bonds_and_near_distances_that_change_most_Å_from_+1_to_0": ["Hf1–Hf2 3.444 → 3.316", "Hf1–Zr1 3.340 → 3.214", "Zr1–Hf2 3.394 → 3.268", "O9–Hf2 2.290 → 2.378", "Hf1–O6 2.156 → 2.221", "Zr1–O10 2.184 → 2.241", "O5–Zr4 2.367 → 2.317", "O11–Hf2 2.053 → 2.100", "Zr3–O12 2.126 → 2.169"], "shortest_distances_between_a_vacancy's_neighbours_Å": ["Hf–Zr 3.34 → 3.21 (3.48 in the perfect crystal)", "Zr–Hf 3.39 → 3.27 (3.42 in the perfect crystal)", "Hf–Hf 3.44 → 3.32 (3.53 in the perfect crystal)", "Zr–Hf 3.51 → 3.44 (3.48 in the perfect crystal)", "Zr–Zr 3.60 → 3.53 (3.54 in the perfect crystal)", "Zr–Hf 3.92 → 3.83 (3.91 in the perfect crystal)"], "columns": "atom | place at x = 0, in Å from the defect's middle | move to x = 1, in Å | moments at x = 0 and 1, in μB | Bader charges likewise", "nearest_atoms": ["F1 | 0.26 1.32 -0.98 | -0.01 -0.01 0.01 | 0.00 0.00 | -0.83 -0.83", "Hf1 | 1.16 -0.48 -0.21 | -0.04 -0.05 0.04 | 0.00 0.19 | 2.46 2.31", "Zr1 | 0.81 -2.71 2.25 | -0.03 0.04 -0.04 | 0.00 0.22 | 2.13 1.99", "Hf2 | -1.49 -2.69 -0.25 | 0.07 0.02 0.04 | 0.00 0.16 | 2.61 2.48", "Hf3 | -1.61 2.42 -0.24 | 0.00 0.00 0.01 | 0.00 0.00 | 2.79 2.78", "Zr2 | 0.82 2.43 -2.92 | -0.01 -0.01 0.00 | 0.00 0.00 | 2.74 2.74", "Zr3 | -1.86 -0.30 2.29 | 0.01 -0.02 -0.04 | 0.00 0.13 | 2.62 2.49", "O1 | -0.43 -1.26 -1.43 | 0.00 -0.01 -0.04 | 0.00 0.02 | -1.41 -1.42", "O2 | -0.48 3.63 -1.55 | 0.00 0.00 0.00 | 0.00 0.00 | -1.39 -1.39", "O3 | -0.47 -1.34 3.47 | 0.01 0.00 0.02 | 0.00 0.01 | -1.41 -1.41", "O4 | -0.98 -3.66 1.54 | -0.01 -0.01 0.01 | 0.00 0.01 | -1.38 -1.38", "O5 | -2.81 -1.64 0.99 | -0.05 -0.03 -0.01 | 0.00 0.01 | -1.40 -1.41", "O6 | 2.81 0.66 -0.98 | -0.01 -0.01 0.00 | 0.00 0.00 | -1.37 -1.37", "O7 | 2.37 -1.71 1.00 | 0.04 0.04 0.02 | 0.00 0.02 | -1.39 -1.39", "O8 | 0.23 -3.71 -1.02 | -0.04 -0.09 -0.11 | 0.00 0.03 | -1.38 -1.39", "O9 | -3.08 -1.68 -1.54 | -0.01 0.02 -0.02 | 0.00 0.00 | -1.39 -1.38", "O10 | 0.20 -3.72 4.09 | -0.01 -0.02 -0.01 | 0.00 0.00 | -1.38 -1.38", "O11 | -2.39 -4.37 -1.00 | 0.00 0.01 0.01 | 0.00 0.00 | -1.37 -1.38", "O12 | -2.43 0.69 4.09 | 0.02 -0.01 0.01 | 0.00 0.01 | -1.38 -1.38", "Zr4 | -4.48 -2.71 2.28 | 0.00 0.01 -0.01 | 0.00 0.00 | 2.75 2.74"]}, "curves_in_HSE06": {"columns": "x | Q in u½Å | the cell's energy in eV above its own minimum, of F_O–v_O(+1) | of F_O–v_O(0). Brackets mark a point that the curve leaves out, as one charge's electrons are changing their state there or before it, and a dash one that wasn't obtained.", "points": ["-2.37 | -5.11 | 2.577 | –", "-1.72 | -3.71 | 1.392 | –", "-1.12 | -2.41 | 0.596 | –", "-0.54 | -1.16 | 0.138 | (0.685)", "0.00 | 0.00 | 0.000 | 0.383", "0.25 | 0.54 | 0.030 | 0.224", "0.50 | 1.08 | 0.122 | 0.102", "0.75 | 1.62 | 0.275 | 0.026", "1.00 | 2.15 | 0.490 | 0.000", "1.58 | 3.40 | 1.234 | 0.150", "2.15 | 4.64 | 2.309 | 0.611", "2.73 | 5.88 | 3.737 | 1.408", "3.33 | 7.16 | 5.589 | 2.607"]}, "host_crystal": {"primitive_cell_Å": ["0.0000 5.0511 0.0000", "-0.0077 0.0000 5.0781", "5.2654 0.0000 -0.0080"], "supercell_matrix": [[-2, 1, -1], [1, -2, -1], [-1, -2, 1]], "nearest_image_Å": 12.5, "means_over_directions_in_r²SCAN": {"optical_permittivity": 4.88, "static_permittivity": 23.6, "mean_longitudinal_optical_phonon_meV": 83}, "masses_of_one_band_and_valley_in_HSE06": {"electron": {"density_of_states": 1.8, "harmonic_mean": 1.8}, "hole": {"density_of_states": 2.5, "harmonic_mean": 1.7}}}, "run_times": ["HSE06 relaxation and search for lower electronic states in our DFT code, 3 runs (143 atoms): 31 to 32 s each on one H100.", "HSE06 in our DFT code: both charges' relaxations, the points of both curves, and the searches for lower electronic states (143 atoms): 214 s on one H100.", "HSE06 relaxation of the perfect supercell, and band edges in the primitive cell, in our DFT code (144 atoms): 24 s on one H200.", "HSE06 electron–phonon couplings with the band edges in our DFT code (143 atoms): 149 s on one H100.", "DD-r²SCAN in our DFT code: both charges' relaxations, the points of both curves, and the searches for lower electronic states (143 atoms): 277 s on one H100.", "DD-r²SCAN relaxation of the perfect supercell, and band edges in the primitive cell, in our DFT code (144 atoms): 31 s on one H200.", "HISS in our DFT code: both charges' relaxations, the points of both curves, and the searches for lower electronic states (143 atoms): 255 s on one H100.", "HISS relaxation of the perfect supercell, and band edges in the primitive cell, in our DFT code (144 atoms): 34 s on one H200.", "r²SCAN in our DFT code: both charges' relaxations, the points of both curves, and the searches for lower electronic states (143 atoms): 1,226 s on 32 vCPUs (AMD EPYC 9755).", "r²SCAN relaxation of the perfect supercell, and band edges in the primitive cell, in our DFT code (144 atoms): 30 s on 32 vCPUs (AMD EPYC)."]}